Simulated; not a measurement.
{"formula": "Ba4LaS5", "space_group": "I4/m", "property": "plasma frequency and Fermi velocity", "method": {"name": "r²SCAN+rVV10", "program": "The DFT code and BoltzTraP2 26.3.1", "known_error": "In our tests on 28 metals, its plasma frequencies missed the measured ones by 13% in the median and were mostly too high, most of all in the magnets Fe and FeSn, at 1.7 and 2.6 times the measured."}, "notes": ["BoltzTraP2 interpolated the bands from 282 irreducible k-points. The sums over the Fermi surface are at 300 K, without spin–orbit coupling. The plasma frequency is Drude's, unscreened. All electrons are taken to have one mean free path λ, which isn't calculated. Correlations that make electrons heavier are left out."], "structure": {"cell": {"a": 9.897, "c": 6.265}, "sites": [["Ba", "8h", 0.1992, 0.4036, 0], ["La", "2a", 0, 0, 0], ["S", "2b", 0, 0, 0.5], ["S", "8h", 0.095, 0.7177, 0]], "relaxed_in": "r²SCAN+rVV10", "starting_structure": "a calculated one from the Alexandria database"}, "values": {"plasma_frequency_eV": 2.47, "rms_fermi_velocity_1e5_m_per_s": 5.24, "resistivity_times_mean_free_path_1e-16_ohm_m2": 43.1, "lowest_plasma_frequency_eV": 2.35, "highest_plasma_frequency_eV": 2.69, "resistivity_times_mean_free_path_along_best_axis_1e-16_ohm_m2": 36.8, "resistivity_times_mean_free_path_along_worst_axis_1e-16_ohm_m2": 47.1}, "ground_state": {"method": "r²SCAN+rVV10", "program": "dft", "energy_above_hull_meV_per_atom": 32, "magnetic_order": "none"}, "notes_on_the_results": {"notes": ["The plasma frequency is 2.35 eV in the ab plane and 2.69 along c, with a root mean square of 2.47. On their own k-mesh, these sums have 0.26 states per eV and atom at the Fermi level.", "The resistivity times λ is 47.1 × 10⁻¹⁶ Ω m² in the ab plane and 36.8 along c, with a harmonic mean of 43.1."]}, "run_times": {"this_property": ["r²SCAN+rVV10 single point with band energies, 5 runs (10 atoms, 160 k-points): from 8 s (bands at 42 k-points) to 19 s (bands at 320 k-points) on 16 vCPUs (AMD EPYC), summing to 68 s.", "BoltzTraP2, band interpolation and Boltzmann transport, 3 runs (10 atoms, 5 bands): from 4 s (42 irreducible k-points) to 4 s (282 irreducible k-points) on 4 vCPUs (AMD EPYC), summing to 12 s.", "Together these used 19 vCPU-minutes."]}}